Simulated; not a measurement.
{"material": "Si₀.₉₃₇₅Sn₀.₀₆₂₅/Si₀.₄₀₆₂₅Ge₀.₅₉₃₇₅ on Si₀.₅Ge₀.₅(001)", "family": "junctions of silicon, germanium and tin", "design": {"substrate": "Si0.5Ge0.5", "face": "001", "first": "Si0.9375Sn0.0625", "second": "Si0.40625Ge0.59375"}, "junction": "Si₀.₉₃₇₅Sn₀.₀₆₂₅/Si₀.₄₀₆₂₅Ge₀.₅₉₃₇₅ on Si₀.₅Ge₀.₅(001)", "substrate": "Si0.5Ge0.5", "face": "001", "method": "VASP. Each layer is strained to the substrate's lattice and relaxed in r²SCAN+rVV10. Its band edges are HSE06's, plus the shift that spin–orbit coupling gives the valence edge in r²SCAN. A superlattice of the two, relaxed in r²SCAN, lines them up. An alloy's conduction edge is the centre of its lowest unfolded valley. Its valence edge comes from the centre of its cell's three top levels, split again by the standard three-band formula, with its parents' calculated splitting under this strain and the cell's own strength of spin–orbit coupling.", "check_against_measurements": {"summary": "Against 19 measured junctions on (001), the barrier for holes missed by 0.10 eV on average, which passed narrowly. Most were measured by only one laboratory each, 17 have pure silicon as one side, and only three differ in tin, by up to 10%. The four barriers for electrons all join silicon to alloys with at most 35% germanium, so those in germanium-rich or tin alloys are unchecked, as are junctions of germanium with its tin alloys, the (110) face and the gaps.", "properties": {"barrier for holes": {"bar": "met", "least_change_taken_as_resolved": "0.2 eV"}, "barrier for electrons": {"bar": "missed, with only four measured junctions against the six needed, though those were 0.05 eV off on average", "least_change_taken_as_resolved": "0.2 eV"}}}, "limits": "The atoms are at rest and the interfaces abrupt. Each layer is taken as coherent and uniform, whether or not it could be grown so. This method's gaps are mostly too small, by up to about 0.3 eV in cubic III–V compounds, 0.5 in cubic II–VI ones and 0.9 in ZnO, so it can close a narrow gap that is really open. Against the centre of the top levels in cells of 256 atoms, in r²SCAN without spin–orbit coupling, an alloy's valence edge was mostly within 0.04 eV, but up to 0.12 too low in alloys of very unlike anions, whose highest, partly localised level lay up to 0.18 above it. The small cell also mixes the valleys, so the conduction edge can lie 0.3 eV above the cell's lowest level, and is then uncertain by about 0.1.", "definition": "A barrier is the step in energy that a carrier meets in passing from the first layer into the second, as the mean of the superlattice's two interfaces. For electrons it is the second layer's conduction edge less the first's, and for holes the first layer's valence edge less the second's.", "barriers_eV": {"HSE06": {"electrons": 0.387, "holes": -0.244}, "HSE06 with spin–orbit coupling": {"electrons": 0.387, "holes": -0.291}}, "alignment_as_calculated": "of type II, with electrons in the first layer and holes in the second, whose edges lie 0.57 eV apart", "first_layer": {"material": "Si0.9375Sn0.0625", "cell": "one special quasirandom structure of 32 atoms", "unstrained_a_by_Vegards_law_A": 5.5, "mean_strain_in_plane_percent": 0.75, "strain_along_growth_axis_percent": -0.62, "mean_tensile_stress_in_plane_GPa": 1.3, "mean_bond_lengths_A": {"Si–Si": 2.37, "Si–Sn": 2.532}, "band_gap_eV": {"HSE06": 0.879, "HSE06 with spin–orbit coupling": 0.859}, "HSE06_valleys_above_conduction_edge_eV": {"Δ": [0.16, 0.16, 0.0], "X": [0.29, 0.26, 0.13], "L": [0.97, 0.98, 0.98, 0.97], "Γ": [2.06]}, "splitting_of_top_two_valence_bands_from_its_parents_under_this_strain_eV": 0.075, "small_cells_own_highest_level_above_the_valence_edge_eV": -0.007, "structure_before_relaxing": {"cell_A": [[7.836, 0.0, 0.0], [0.0, 7.836, 0.0], [0.0, 0.0, 10.923]], "symbols": ["Si", "Si", "Si", "Si", "Si", "Si", "Si", "Si", "Si", "Si", "Si", "Si", "Si", "Si", "Si", "Si", "Si", "Si", "Si", "Si", "Si", "Sn", "Si", "Si", "Si", "Si", "Si", "Si", "Si", "Si", "Si", "Sn"], "positions_A": [[0.0, 0.0, 0.683], [1.959, 0.0, 2.048], [1.959, 1.959, 3.414], [0.0, 1.959, 4.779], [0.0, 0.0, 6.144], [1.959, 0.0, 7.51], [1.959, 1.959, 8.875], [0.0, 1.959, 10.241], [0.0, 3.918, 0.683], [1.959, 3.918, 2.048], [1.959, 5.877, 3.414], [0.0, 5.877, 4.779], [0.0, 3.918, 6.144], [1.959, 3.918, 7.51], [1.959, 5.877, 8.875], [0.0, 5.877, 10.241], [3.918, 0.0, 0.683], [5.877, 0.0, 2.048], [5.877, 1.959, 3.414], [3.918, 1.959, 4.779], [3.918, 0.0, 6.144], [5.877, 0.0, 7.51], [5.877, 1.959, 8.875], [3.918, 1.959, 10.241], [3.918, 3.918, 0.683], [5.877, 3.918, 2.048], [5.877, 5.877, 3.414], [3.918, 5.877, 4.779], [3.918, 3.918, 6.144], [5.877, 3.918, 7.51], [5.877, 5.877, 8.875], [3.918, 5.877, 10.241]]}, "structure_after_relaxing": {"cell_A": [[7.836, 0.0, 0.0], [0.0, 7.836, 0.0], [0.0, 0.0, 10.931]], "symbols": ["Si", "Si", "Si", "Si", "Si", "Si", "Si", "Si", "Si", "Si", "Si", "Si", "Si", "Si", "Si", "Si", "Si", "Si", "Si", "Si", "Si", "Sn", "Si", "Si", "Si", "Si", "Si", "Si", "Si", "Si", "Si", "Sn"], "positions_A": [[0.001, 0.003, 0.682], [1.943, 0.02, 2.074], [1.94, 1.978, 3.416], [0.018, 1.974, 4.753], [0.11, 0.015, 6.023], [1.935, 0.021, 7.48], [1.953, 1.965, 8.882], [0.017, 1.979, 10.277], [0.024, 3.915, 0.711], [1.944, 3.9, 2.079], [1.959, 5.859, 3.389], [0.018, 5.857, 4.751], [0.003, 3.895, 6.122], [1.939, 3.902, 7.486], [1.845, 5.878, 8.778], [0.027, 5.856, 10.272], [3.92, 0.117, 0.779], [5.895, 0.02, 2.076], [5.895, 1.959, 3.443], [3.898, 1.975, 4.758], [3.801, -0.002, 6.054], [5.892, 0.019, 7.492], [5.876, 2.073, 8.986], [3.897, 1.983, 10.284], [3.903, 3.808, 0.809], [5.897, 3.9, 2.081], [5.875, 5.879, 3.416], [3.898, 5.859, 4.756], [3.915, 3.917, 6.15], [5.898, 3.891, 7.492], [6.001, 5.753, 8.882], [3.899, 5.863, 10.271]]}}, "second_layer": {"material": "Si0.40625Ge0.59375", "cell": "one special quasirandom structure of 32 atoms", "unstrained_a_by_Vegards_law_A": 5.561, "mean_strain_in_plane_percent": -0.36, "strain_along_growth_axis_percent": 0.03, "mean_tensile_stress_in_plane_GPa": -0.4, "mean_bond_lengths_A": {"Ge–Ge": 2.436, "Si–Ge": 2.393, "Si–Si": 2.361}, "band_gap_eV": {"HSE06": 1.021, "HSE06 with spin–orbit coupling": 0.955}, "HSE06_valleys_above_conduction_edge_eV": {"Δ": [0.0, 0.0, 0.0], "X": [0.13, 0.1, 0.1], "L": [0.31, 0.32, 0.33, 0.32], "Γ": [1.22]}, "splitting_of_top_two_valence_bands_from_its_parents_under_this_strain_eV": 0.032, "small_cells_own_highest_level_above_the_valence_edge_eV": 0.003, "structure_before_relaxing": {"cell_A": [[7.836, 0.0, 0.0], [0.0, 7.836, 0.0], [0.0, 0.0, 11.16]], "symbols": ["Si", "Si", "Ge", "Ge", "Ge", "Si", "Si", "Ge", "Ge", "Ge", "Ge", "Ge", "Ge", "Si", "Ge", "Ge", "Si", "Ge", "Si", "Ge", "Ge", "Si", "Ge", "Si", "Si", "Ge", "Ge", "Si", "Ge", "Ge", "Si", "Si"], "positions_A": [[0.0, 0.0, 0.697], [1.959, 0.0, 2.092], [1.959, 1.959, 3.487], [0.0, 1.959, 4.882], [0.0, 0.0, 6.277], [1.959, 0.0, 7.672], [1.959, 1.959, 9.067], [0.0, 1.959, 10.462], [0.0, 3.918, 0.697], [1.959, 3.918, 2.092], [1.959, 5.877, 3.487], [0.0, 5.877, 4.882], [0.0, 3.918, 6.277], [1.959, 3.918, 7.672], [1.959, 5.877, 9.067], [0.0, 5.877, 10.462], [3.918, 0.0, 0.697], [5.877, 0.0, 2.092], [5.877, 1.959, 3.487], [3.918, 1.959, 4.882], [3.918, 0.0, 6.277], [5.877, 0.0, 7.672], [5.877, 1.959, 9.067], [3.918, 1.959, 10.462], [3.918, 3.918, 0.697], [5.877, 3.918, 2.092], [5.877, 5.877, 3.487], [3.918, 5.877, 4.882], [3.918, 3.918, 6.277], [5.877, 3.918, 7.672], [5.877, 5.877, 9.067], [3.918, 5.877, 10.462]]}, "structure_after_relaxing": {"cell_A": [[7.836, 0.0, 0.0], [0.0, 7.836, 0.0], [0.0, 0.0, 11.125]], "symbols": ["Si", "Si", "Ge", "Ge", "Ge", "Si", "Si", "Ge", "Ge", "Ge", "Ge", "Ge", "Ge", "Si", "Ge", "Ge", "Si", "Ge", "Si", "Ge", "Ge", "Si", "Ge", "Si", "Si", "Ge", "Ge", "Si", "Ge", "Ge", "Si", "Si"], "positions_A": [[0.025, -0.0, 0.709], [1.971, -0.007, 2.03], [1.966, 1.925, 3.436], [-0.023, 1.95, 4.852], [-0.004, 0.004, 6.321], [1.975, 0.024, 7.676], [1.995, 1.955, 9.03], [0.035, 1.925, 10.417], [-0.005, 3.919, 0.684], [1.997, 3.927, 2.052], [1.994, 5.914, 3.459], [0.013, 5.885, 4.876], [0.027, 3.913, 6.292], [1.972, 3.893, 7.68], [1.989, 5.88, 9.034], [-0.023, 5.912, 10.423], [3.894, 0.004, 0.662], [5.867, 0.026, 2.053], [5.869, 1.953, 3.464], [3.94, 1.946, 4.856], [3.92, -0.024, 6.286], [5.86, -0.028, 7.682], [5.843, 1.926, 9.057], [3.887, 1.952, 10.439], [3.921, 3.915, 0.636], [5.837, 3.891, 2.076], [5.845, 5.882, 3.488], [3.907, 5.889, 4.878], [3.891, 3.939, 6.256], [5.865, 3.948, 7.687], [5.846, 5.911, 9.063], [3.937, 5.886, 10.444]]}}, "superlattice_before_relaxing": {"cell_A": [[7.836, 0.0, 0.0], [0.0, 7.836, 0.0], [0.0, 0.0, 33.084]], "symbols": ["Si", "Si", "Si", "Si", "Si", "Si", "Si", "Si", "Si", "Si", "Si", "Si", "Si", "Si", "Si", "Si", "Si", "Si", "Si", "Si", "Si", "Sn", "Si", "Si", "Si", "Si", "Si", "Si", "Si", "Si", "Si", "Sn", "Si", "Si", "Si", "Si", "Si", "Si", "Si", "Si", "Si", "Si", "Si", "Si", "Si", "Si", "Si", "Si", "Si", "Si", "Ge", "Ge", "Ge", "Si", "Si", "Ge", "Ge", "Ge", "Ge", "Ge", "Ge", "Si", "Ge", "Ge", "Si", "Ge", "Si", "Ge", "Ge", "Si", "Ge", "Si", "Si", "Ge", "Ge", "Si", "Ge", "Ge", "Si", "Si", "Si", "Si", "Ge", "Ge", "Ge", "Ge", "Ge", "Ge", "Si", "Ge", "Si", "Ge", "Si", "Ge", "Ge", "Si"], "positions_A": [[0.001, 0.003, 0.682], [1.943, 0.02, 2.074], [1.94, 1.978, 3.416], [0.018, 1.974, 4.753], [0.11, 0.015, 6.023], [1.935, 0.021, 7.48], [1.953, 1.965, 8.882], [0.017, 1.979, 10.277], [0.024, 3.915, 0.711], [1.944, 3.9, 2.079], [1.959, 5.859, 3.389], [0.018, 5.857, 4.751], [0.003, 3.895, 6.122], [1.939, 3.902, 7.486], [1.845, 5.878, 8.778], [0.027, 5.856, 10.272], [3.92, 0.117, 0.779], [5.895, 0.02, 2.076], [5.895, 1.959, 3.443], [3.898, 1.975, 4.758], [3.801, 7.835, 6.054], [5.892, 0.019, 7.492], [5.876, 2.073, 8.986], [3.897, 1.983, 10.284], [3.903, 3.808, 0.809], [5.897, 3.9, 2.081], [5.875, 5.879, 3.416], [3.898, 5.859, 4.756], [3.915, 3.917, 6.15], [5.898, 3.891, 7.492], [6.001, 5.753, 8.882], [3.899, 5.863, 10.271], [0.001, 0.003, 11.613], [1.943, 0.02, 13.005], [1.94, 1.978, 14.347], [0.018, 1.974, 15.685], [0.024, 3.915, 11.642], [1.944, 3.9, 13.01], [1.959, 5.859, 14.321], [0.018, 5.857, 15.682], [3.92, 0.117, 11.71], [5.895, 0.02, 13.008], [5.895, 1.959, 14.374], [3.898, 1.975, 15.689], [3.903, 3.808, 11.741], [5.897, 3.9, 13.012], [5.875, 5.879, 14.347], [3.898, 5.859, 15.687], [0.025, 7.836, 17.106], [1.971, 7.829, 18.427], [1.966, 1.925, 19.833], [7.813, 1.95, 21.249], [7.832, 0.004, 22.718], [1.975, 0.024, 24.073], [1.995, 1.955, 25.427], [0.035, 1.925, 26.814], [7.831, 3.919, 17.081], [1.997, 3.927, 18.449], [1.994, 5.914, 19.856], [0.013, 5.885, 21.273], [0.027, 3.913, 22.689], [1.972, 3.893, 24.077], [1.989, 5.88, 25.431], [7.813, 5.912, 26.82], [3.894, 0.004, 17.059], [5.867, 0.026, 18.45], [5.869, 1.953, 19.861], [3.94, 1.946, 21.254], [3.92, 7.812, 22.683], [5.86, 7.809, 24.079], [5.843, 1.926, 25.454], [3.887, 1.952, 26.836], [3.921, 3.915, 17.033], [5.837, 3.891, 18.473], [5.845, 5.882, 19.885], [3.907, 5.889, 21.275], [3.891, 3.939, 22.653], [5.865, 3.948, 24.084], [5.846, 5.911, 25.46], [3.937, 5.886, 26.841], [0.025, 7.836, 28.231], [1.971, 7.829, 29.552], [1.966, 1.925, 30.958], [7.813, 1.95, 32.373], [7.831, 3.919, 28.205], [1.997, 3.927, 29.574], [1.994, 5.914, 30.981], [0.013, 5.885, 32.398], [3.894, 0.004, 28.184], [5.867, 0.026, 29.575], [5.869, 1.953, 30.986], [3.94, 1.946, 32.378], [3.921, 3.915, 28.158], [5.837, 3.891, 29.597], [5.845, 5.882, 31.01], [3.907, 5.889, 32.4]]}, "superlattice_after_relaxing": {"cell_A": [[7.836, 0.0, 0.0], [0.0, 7.836, 0.0], [0.0, 0.0, 33.084]], "symbols": ["Si", "Si", "Si", "Si", "Si", "Si", "Si", "Si", "Si", "Si", "Si", "Si", "Si", "Si", "Si", "Si", "Si", "Si", "Si", "Si", "Si", "Sn", "Si", "Si", "Si", "Si", "Si", "Si", "Si", "Si", "Si", "Sn", "Si", "Si", "Si", "Si", "Si", "Si", "Si", "Si", "Si", "Si", "Si", "Si", "Si", "Si", "Si", "Si", "Si", "Si", "Ge", "Ge", "Ge", "Si", "Si", "Ge", "Ge", "Ge", "Ge", "Ge", "Ge", "Si", "Ge", "Ge", "Si", "Ge", "Si", "Ge", "Ge", "Si", "Ge", "Si", "Si", "Ge", "Ge", "Si", "Ge", "Ge", "Si", "Si", "Si", "Si", "Ge", "Ge", "Ge", "Ge", "Ge", "Ge", "Si", "Ge", "Si", "Ge", "Si", "Ge", "Ge", "Si"], "positions_A": [[-0.008, 0.002, 0.746], [1.963, -0.005, 2.07], [1.975, 1.99, 3.363], [0.022, 1.982, 4.689], [0.113, 0.03, 5.995], [1.929, 0.027, 7.47], [1.952, 1.967, 8.877], [0.022, 1.984, 10.276], [-0.013, 3.915, 0.716], [1.966, 3.921, 2.009], [1.957, 5.843, 3.385], [0.022, 5.851, 4.755], [0.004, 3.881, 6.103], [1.934, 3.896, 7.478], [1.841, 5.877, 8.764], [0.032, 5.852, 10.268], [3.924, -0.027, 0.735], [5.871, -0.009, 2.088], [5.859, 1.963, 3.41], [3.893, 1.98, 4.757], [3.797, 7.835, 6.048], [5.896, 0.024, 7.484], [5.877, 2.078, 8.987], [3.893, 1.993, 10.281], [3.929, 3.943, 0.693], [5.868, 3.926, 2.068], [5.875, 5.872, 3.439], [3.892, 5.852, 4.76], [3.913, 3.915, 6.153], [5.903, 3.885, 7.483], [6.006, 5.749, 8.875], [3.895, 5.855, 10.266], [0.005, 0.003, 11.6], [1.945, 0.023, 12.991], [1.933, 1.942, 14.384], [-0.001, 1.924, 15.729], [0.035, 3.915, 11.653], [1.938, 3.897, 13.063], [1.964, 5.896, 14.342], [-0.006, 5.915, 15.667], [3.918, 0.121, 11.693], [5.896, 0.025, 12.982], [5.909, 1.948, 14.366], [3.923, 1.949, 15.686], [3.891, 3.806, 11.761], [5.904, 3.897, 13.011], [5.875, 5.891, 14.318], [3.927, 5.888, 15.686], [0.013, 7.821, 17.069], [1.968, 7.828, 18.397], [1.962, 1.924, 19.812], [7.813, 1.95, 21.24], [7.833, 0.005, 22.719], [1.976, 0.026, 24.077], [1.995, 1.955, 25.437], [0.037, 1.925, 26.832], [7.83, 3.935, 17.036], [1.994, 3.927, 18.423], [1.996, 5.915, 19.837], [0.019, 5.885, 21.27], [0.029, 3.911, 22.689], [1.973, 3.89, 24.082], [1.989, 5.88, 25.439], [7.814, 5.913, 26.837], [3.908, 0.002, 17.043], [5.871, 0.013, 18.443], [5.875, 1.956, 19.839], [3.942, 1.946, 21.235], [3.92, 7.815, 22.679], [5.859, 7.809, 24.084], [5.842, 1.925, 25.468], [3.883, 1.952, 26.853], [3.926, 3.916, 17.013], [5.844, 3.904, 18.454], [5.845, 5.879, 19.889], [3.903, 5.889, 21.272], [3.889, 3.937, 22.65], [5.865, 3.948, 24.089], [5.845, 5.912, 25.471], [3.936, 5.886, 26.857], [0.029, 7.837, 28.254], [1.971, 7.827, 29.591], [1.968, 1.928, 30.997], [7.808, 1.95, 32.416], [7.832, 3.919, 28.231], [1.999, 3.929, 29.607], [1.994, 5.911, 31.029], [-0.006, 5.886, 32.437], [3.888, 0.004, 28.206], [5.864, 0.031, 29.59], [5.865, 1.947, 31.017], [3.944, 1.942, 32.434], [3.919, 3.915, 28.179], [5.834, 3.888, 29.625], [5.842, 5.889, 31.025], [3.923, 5.892, 32.446]]}, "run_times": ["r²SCAN+rVV10 relaxation of a strained layer in VASP, 2 runs (32 atoms): 780 to 1,641 s each on 16 vCPUs (AMD EPYC, Intel Xeon).", "r²SCAN and HSE06 levels of a strained layer in VASP, 2 runs (32 atoms): 600 to 2,499 s each on 16 vCPUs (AMD EPYC, Intel Xeon).", "r²SCAN levels of a strained layer, without and with spin–orbit coupling, in VASP, 2 runs (32 atoms): 213 to 800 s each on 16 vCPUs (AMD EPYC).", "r²SCAN relaxation of the superlattice in VASP (96 atoms): 4,410 s on 60 vCPUs (AMD EPYC)."]}